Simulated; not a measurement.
{"formula": "K3Mg2Br7", "space_group": "Cmmm", "property": "spin–orbit splittings at the band edges", "method": {"name": "r²SCAN with spin–orbit coupling", "program": "dft", "known_error": "In our tests on 11 semiconductors with no atom heavier than tellurium, r²SCAN's split-off energies were typically 5% under the measured ones (in Carrier and Wei, arXiv:cond-mat/0403409), while its gaps are usually too narrow, and its spin splittings have had only one test against measurement (Sakano et al., arXiv:1205.3005)."}, "notes": ["The bands, and so the gap, were made self-consistent with spin–orbit coupling, with no atom moved.", "The crystal has an inversion, which with time reversal keeps every level twofold, so no band's spins are split.", "Coordinates of k are in the reciprocal axes of the conventional cell.", "The remaining notes are on the crystal's structure and ground state.", "The gap of a halide in r²SCAN+rVV10 is typically 25 to 35% too narrow, by our tests."], "caution": "The crystal's structure or ground state is in some doubt; see the notes after the results.", "structure": {"cell": {"a": 5.323, "b": 26.517, "c": 5.165}, "sites": [["K", "2a", 0, 0, 0], ["K", "4i", 0, 0.1816, 0], ["Mg", "4j", 0, 0.3977, 0.5], ["Br", "2c", 0.5, 0, 0.5], ["Br", "4i", 0, 0.4025, 0], ["Br", "4j", 0, 0.0964, 0.5], ["Br", "4j", 0, 0.3002, 0.5]], "relaxed_in": "r²SCAN+rVV10", "starting_structure": "a calculated one from the Alexandria database"}, "values": {"r²SCAN_gap_without_the_coupling_eV": 4.11, "r²SCAN_gap_with_the_coupling_eV": 4.05, "valence_top_at": "near k = (0.42, 0.08, 0.5)", "conduction_bottom_at": "Γ", "valence_spin_splitting_meV": 0, "valence_spin_splitting_coefficient_α_eV_Å": 0, "conduction_spin_splitting_meV": 0, "conduction_spin_splitting_coefficient_α_eV_Å": 0}, "ground_state": {"method": "r²SCAN+rVV10", "program": "dft", "energy_above_hull_meV_per_atom": 68, "magnetic_order": "none"}, "notes_on_the_results": {"notes": ["Without the coupling, neither edge is a threefold level that lies clear of the other bands, so no split-off energy is given.", "The remaining notes are on the crystal's structure and ground state.", "The crystal's strongest bonds, judged by their lengths, formed layers before its relaxation, and now form a three-dimensional network."]}, "run_times": {"this_property": ["r²SCAN single point, 2 runs (12 atoms): 12 s (100 k-points) and 13 s (36 k-points) on 4 vCPUs (Intel Xeon).", "r²SCAN single point with band energies (12 atoms, 36 k-points, bands at 48 k-points): 3 s on 16 vCPUs (AMD EPYC).", "r²SCAN single point with band energies, 2 runs (12 atoms, 36 k-points): 12 s (bands at 10 k-points) and 13 s (bands at 23 k-points) on 4 vCPUs (Intel Xeon).", "r²SCAN+SOC single point with band energies (12 atoms, 36 k-points, with a search for the band edges over many further k-points): 6 s on 16 vCPUs (AMD EPYC).", "Together these used 5.7 vCPU-minutes."]}}